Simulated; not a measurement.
{"film": "organosilicate glass (SiCOH) with CH₂ as a quarter of its bridges", "guest": "Cr", "charge": "+1", "method": "Plane-wave PAW DFT in our DFT code, at Γ, in fixed periodic cells with one added atom of the guest. Many starts were proposed by a learned potential, and r²SCAN found every structure here, with a cutoff of 330 eV, coarse grids and a held total spin. Energies are single points at those structures, with a free spin and the program's search for lower electronic states, in r²SCAN, r²SCAN+rVV10 and PBEsol at 570 eV, and in HSE06 and DD-PBE0 at 510 eV. (The cutoffs are smooth, and the program's warnings quote their upper ends, 10% higher.) Another method may prefer another site, spin or path than r²SCAN's. DD-PBE0 is PBE0 with 1/ε∞ of exact exchange, here 0.44. A full shell with a wide gap was tested for a magnetic state only in r²SCAN. There is no spin–orbit coupling, and no thermal or zero-point term. A cell's highest filled and lowest empty Kohn–Sham levels are given where they lie at the guest, shifted for its images, which can put them outside the gap.", "cells": "The film is modelled by 5 periodic cells, with no surface, which were chosen from 12 for a low energy and a wide gap. Each was built from chosen groups, with no dangling bond, by Wooten, Winer and Weaire's bond switching on our own rough springs, at a chosen 1.75 g/cm³, so its chemistry is assumed, and a deposited film has more defects. The learned potential PET-MAD-S 1.6 then relaxed each, with or without a brief anneal, and kept whichever of 50 or more local disturbances lowered it, and r²SCAN+rVV10 relaxed it to zero stress. This record uses 3 of them.", "check_against_measurements": "This film and charge haven't been checked. In the method's main check, which it missed, singly charged ions' barriers in SiO₂ and As₂Se₃ were about a quarter too low. Six looser comparisons were from 56% too low to 31% too high, and four disputed or doubtful measurements were missed by factors of 2 to 9.", "known_errors": "Cells' barriers scatter by a median 21% of their mean. A missed chain leaves a barrier too high, and a missed site too low. Searched twice as hard from another seed, 11 barriers under 2.8 eV moved by a mean of 7% (37% at worst). Higher ones are usually too high: 11 moved by a mean of 12% (39% at worst), mostly downwards. The RPA, at r²SCAN's structures, differed from 113 full shells' barriers by a mean of 4%, and VASP's r²SCAN from 14 barriers by 1%. In cells four times as large, 9 barriers at charge +1 moved by a mean of 1.4%, and 3 other saddles weren't found again. Real films have rarer and deeper traps, and other defects, than a few small cells do.", "film_alone": {"atoms_in_a_cell": {"Si": 32, "C": 16, "O": 48, "H": 32}, "density_g_per_cm3": 1.85, "r²SCAN_permittivity_at_Γ_as_a_median_of_three_cells": {"static": 3.51, "optical": 2.25}, "gap_at_Γ_eV": {"r²SCAN": 5.6, "r²SCAN+rVV10": 5.43, "PBEsol": 5.04, "HSE06": 6.34, "DD-PBE0": 8.67}}, "definitions": "A cell's barrier is the highest top on the lowest chain of hops found that takes the guest from its lowest site to a site at least 10 Å away, and counts from the lowest site. The search, in r²SCAN, pulled the guest from the low sites in many directions, ran elastic bands between some of them, converged the saddles that mattered, and relaxed to both sides of each. The other methods were run only at the first site and r²SCAN's one or two highest tops, so they can miss their own highest. It's that atom's own barrier, with no field and no other defect. The charge is the whole cell's, and the barrier has no correction for its images. The film's strain energy is that of its atoms as they stand, with the guest taken away, over the untouched film. Its lasting change compares the last site with the first, each emptied and relaxed. Two of the film's atoms count as bonded up to 0.33 Å over their covalent radii's sum, unless both are Si, Ge, B or P and they share two or more N, O or C neighbours. A bond is listed as broken or made only if their distance also changes by over 0.5 Å, and a metal's contacts with metals, Si or Ge aren't listed.", "this_charge's_mean_energy_over_the_stablest_at_mid-gap_eV": {"r²SCAN": 0.0, "HSE06": 0.0}, "mean_barrier_eV": {"r²SCAN": 0.9, "r²SCAN+rVV10": 0.92, "PBEsol": 0.89, "HSE06": 0.85, "DD-PBE0": 0.86}, "methods_spread_percent_of_r²SCAN's": 8, "methods_agree_on_the_cells'_order": true, "rates": {"about": "log₁₀ of the rate a second of such a move, from each method's mean barrier, with an assumed prefactor of 10¹³ a second, no field, and the film and the charge unchanged. An error of 0.2 eV is 1.5 powers of ten at 400 °C.", "100 °C": {"r²SCAN": 0.8, "r²SCAN+rVV10": 0.6, "PBEsol": 1.0, "HSE06": 1.5, "DD-PBE0": 1.4, "r²SCAN's_slowest_and_fastest_cells": [-1.1, 1.8]}, "400 °C": {"r²SCAN": 6.3, "r²SCAN+rVV10": 6.1, "PBEsol": 6.3, "HSE06": 6.6, "DD-PBE0": 6.6, "r²SCAN's_slowest_and_fastest_cells": [5.2, 6.8]}}, "by_cell": {"cell 1": {"search": "135 pulls and 18 bands met 42 sites and 14 converged saddles, in 5,635 force calls, until nothing was left to try.", "barrier_eV": {"r²SCAN": 1.05, "r²SCAN+rVV10": 1.06, "PBEsol": 0.93, "HSE06": 1.0, "DD-PBE0": 1.05}, "r²SCAN": {"lowest_site": {"film's_bonds_changed": "none", "neighbours_Å": "O 2.06, O 2.06, O 2.62", "guest's_Bader_charge_e": 0.9, "cell's_moment_μB": 5.0, "guest's_Hirshfeld_moment_μB": 4.54, "highest_filled_level": {"over_the_film's_valence_edge_eV": 1.6, "share_on_the_guest": 0.81}, "film's_strain_energy_eV": 0.45, "atoms_within_3.6_Å_of_the_guest_xyz": "O 0.85 1.87 0.00; O -0.78 -1.82 0.58; O -0.01 1.21 2.32; H 1.97 -2.11 0.49; Si 0.57 2.50 1.52; Si -0.10 -3.07 -0.33; H -2.34 1.77 -1.04; O -1.94 -0.75 -2.40; Si -2.05 -1.79 1.67; H -0.97 2.63 -1.71; O -0.37 -2.73 -1.88; O -1.61 -0.77 2.85; Si 1.99 2.63 -0.98; C -1.90 2.12 -1.98; C 1.67 -3.10 0.11; Si -1.57 0.68 -3.10; O -0.02 0.50 -3.54"}, "highest_top": {"distance_from_the_lowest_site_Å": 4.9, "film's_bonds_changed_since_then": "none", "neighbours_Å": "H 2.00, H 2.10, O 2.20", "guest's_Bader_charge_e": 0.95, "cell's_moment_μB": 5.0, "guest's_Hirshfeld_moment_μB": 4.49, "highest_filled_level": {"over_the_film's_valence_edge_eV": 1.32, "share_on_the_guest": 0.82}, "lowest_empty_level": {"over_the_film's_valence_edge_eV": 3.56, "share_on_the_guest": 0.37}, "film's_strain_energy_eV": 0.58, "atoms_within_3.6_Å_of_the_guest_xyz": "H -0.23 1.23 -1.55; H 0.20 0.60 2.01; O -0.61 -2.06 0.49; C -0.41 0.57 -2.42; O -2.49 0.76 0.71; O 2.13 1.36 -1.03; C -0.55 0.56 2.82; Si -1.18 -2.50 -1.02; O -2.20 -1.32 -1.48; Si 0.70 -0.88 -2.92; O 0.20 3.11 -0.60; Si -2.18 0.00 -2.46; C 0.30 -2.53 -2.12; Si -2.34 0.56 2.33; Si -0.11 -2.96 1.80; H 1.16 -2.88 -1.55; H -0.24 1.28 -3.23; Si 1.80 2.93 -0.71"}, "hops": [{"top_eV": 0.72, "neighbours_at_the_top_Å": "O 2.24, O 2.30, O 2.58", "next_site_eV": 0.41, "neighbours_there_Å": "O 2.04, O 2.07, H 2.21, O 2.57", "guest_moves_Å": 3.0, "film's_largest_move_Å": 0.2}, {"top_eV": 1.05, "neighbours_at_the_top_Å": "H 2.00, H 2.10, O 2.20", "next_site_eV": 0.51, "neighbours_there_Å": "O 2.09, O 2.14, O 2.64", "guest_moves_Å": 5.8, "film's_largest_move_Å": 0.2, "lesser_sites_passed": 3}, {"top_eV": 0.87, "neighbours_at_the_top_Å": "O 2.08, O 2.50", "next_site_eV": 0.43, "neighbours_there_Å": "O 2.07, O 2.10", "guest_moves_Å": 3.4, "film's_largest_move_Å": 0.2, "lesser_sites_passed": 1}], "film's_bonds_changed_at_the_end": "none", "lasting_change_in_the_film_eV": 0.0}}, "cell 2": {"search": "123 pulls and 4 bands met 38 sites and 19 converged saddles, in 4,967 force calls, of which the last 3,850 gained little or nothing.", "barrier_eV": {"r²SCAN": 0.83, "r²SCAN+rVV10": 0.85, "PBEsol": 0.94, "HSE06": 0.77, "DD-PBE0": 0.77}, "r²SCAN": {"lowest_site": {"film's_bonds_changed": "none", "neighbours_Å": "O 2.08, O 2.09", "guest's_Bader_charge_e": 0.9, "cell's_moment_μB": 5.0, "guest's_Hirshfeld_moment_μB": 4.58, "highest_filled_level": {"over_the_film's_valence_edge_eV": 0.87, "share_on_the_guest": 0.78}, "lowest_empty_level": {"over_the_film's_valence_edge_eV": 4.04, "share_on_the_guest": 0.41}, "film's_strain_energy_eV": 0.39, "atoms_within_3.6_Å_of_the_guest_xyz": "O -1.40 -0.84 -1.30; O 1.55 0.15 1.40; H 1.99 1.48 -1.17; H -1.86 -1.47 1.61; H 2.27 -1.34 -1.18; Si 2.47 -1.25 1.20; H -2.12 2.11 0.70; Si -1.93 -2.33 -0.70; O 1.40 -2.44 1.45; O -0.07 0.44 -3.14; Si 1.20 0.72 2.94; O 0.20 1.93 2.63; Si -1.35 -0.54 -2.95; O -0.56 -3.23 -0.72; C 3.14 -1.22 -0.51; C -2.51 -2.16 1.05"}, "highest_top": {"distance_from_the_lowest_site_Å": 5.2, "film's_bonds_changed_since_then": "none", "neighbours_Å": "O 2.13, O 2.49", "guest's_Bader_charge_e": 0.92, "cell's_moment_μB": 5.0, "guest's_Hirshfeld_moment_μB": 4.73, "highest_filled_level": {"over_the_film's_valence_edge_eV": 0.87, "share_on_the_guest": 0.87}, "lowest_empty_level": {"over_the_film's_valence_edge_eV": 2.27, "share_on_the_guest": 0.68}, "film's_strain_energy_eV": 0.37, "atoms_within_3.6_Å_of_the_guest_xyz": "O 1.85 -0.78 -0.72; O 1.81 1.68 -0.32; H -0.03 -1.78 2.16; H 0.26 -1.12 -2.69; Si 2.63 0.60 -1.21; O -2.83 -1.67 0.91; Si 2.53 -2.30 -0.60; O 0.03 3.47 -0.37; C -0.41 -2.80 2.18"}, "hops": [{"top_eV": 0.69, "neighbours_at_the_top_Å": "H 2.16, O 2.20, O 2.38", "next_site_eV": 0.55, "neighbours_there_Å": "H 2.10, H 2.21, O 2.26, O 2.27", "guest_moves_Å": 2.5, "film's_largest_move_Å": 0.3}, {"top_eV": 0.7, "neighbours_at_the_top_Å": "H 2.11, H 2.12, O 2.19", "next_site_eV": 0.58, "neighbours_there_Å": "O 2.19, O 2.21, H 2.25", "guest_moves_Å": 1.7, "film's_largest_move_Å": 0.6}, {"top_eV": 0.83, "neighbours_at_the_top_Å": "O 2.13, O 2.49", "next_site_eV": 0.09, "neighbours_there_Å": "O 2.05, O 2.11, O 2.63", "guest_moves_Å": 4.3, "film's_largest_move_Å": 0.3, "lesser_sites_passed": 1}, {"top_eV": 0.78, "neighbours_at_the_top_Å": "H 2.14, H 2.14, H 2.22, O 2.28", "next_site_eV": 0.57, "neighbours_there_Å": "H 1.92, O 2.04, O 2.39", "guest_moves_Å": 3.6, "film's_largest_move_Å": 0.5, "lesser_sites_passed": 1}, {"top_eV": 0.66, "neighbours_at_the_top_Å": "H 1.88, O 2.22, O 2.26, O 2.49, Si 2.73", "next_site_eV": 0.0, "neighbours_there_Å": "O 2.08, O 2.09", "guest_moves_Å": 2.7, "film's_largest_move_Å": 0.6}], "film's_bonds_changed_at_the_end": "none", "lasting_change_in_the_film_eV": 0.0}}, "cell 3": {"search": "184 pulls and 13 bands met 41 sites and 12 converged saddles, in 5,747 force calls, of which the last 3,770 gained little or nothing.", "barrier_eV": {"r²SCAN": 0.83, "r²SCAN+rVV10": 0.85, "PBEsol": 0.8, "HSE06": 0.78, "DD-PBE0": 0.75}, "r²SCAN": {"lowest_site": {"film's_bonds_changed": "none", "neighbours_Å": "O 2.23, O 2.31, O 2.57", "guest's_Bader_charge_e": 0.93, "cell's_moment_μB": 5.0, "guest's_Hirshfeld_moment_μB": 4.58, "highest_filled_level": {"over_the_film's_valence_edge_eV": 1.93, "share_on_the_guest": 0.84}, "film's_strain_energy_eV": 0.43, "atoms_within_3.6_Å_of_the_guest_xyz": "O 0.95 -1.71 -1.06; O -1.51 0.63 1.63; O 1.36 1.64 -1.44; H -1.74 -1.81 -1.00; O 0.87 0.69 2.53; H -0.37 -2.15 1.83; O -1.05 2.48 -1.02; Si 0.18 -3.10 -0.38; H 1.35 -2.35 1.56; Si -0.65 1.04 2.98; C 0.38 -2.86 1.47; Si 0.25 2.74 -1.97; C -1.55 -2.89 -1.07; Si 2.41 -1.73 -1.87; Si -3.17 0.65 1.35; H -3.35 0.46 -1.03"}, "highest_top": {"distance_from_the_lowest_site_Å": 5.5, "film's_bonds_changed_since_then": "none", "neighbours_Å": "H 2.16, O 2.29, O 2.40", "guest's_Bader_charge_e": 0.92, "cell's_moment_μB": 5.0, "guest's_Hirshfeld_moment_μB": 4.57, "highest_filled_level": {"over_the_film's_valence_edge_eV": 1.78, "share_on_the_guest": 0.86}, "lowest_empty_level": {"over_the_film's_valence_edge_eV": 3.46, "share_on_the_guest": 0.43}, "film's_strain_energy_eV": 0.45, "atoms_within_3.6_Å_of_the_guest_xyz": "H -2.06 -0.65 0.09; O -0.03 1.34 -1.85; O 2.13 0.44 -1.02; H -1.00 0.22 2.30; C -1.90 -1.58 -0.50; H -1.67 -1.30 -1.54; O -0.23 -2.18 1.70; Si -0.71 -2.79 0.26; Si 1.47 0.95 -2.43; O 0.61 -3.01 -0.66; Si 3.24 -0.28 -0.04; Si -0.87 2.76 -1.78; O 2.86 -1.86 0.06; O 3.11 0.36 1.42; C -1.01 0.39 3.38"}, "hops": [{"top_eV": 0.47, "neighbours_at_the_top_Å": "O 2.12, O 2.39", "next_site_eV": 0.15, "neighbours_there_Å": "O 2.18, O 2.18", "guest_moves_Å": 3.2, "film's_largest_move_Å": 0.4, "lesser_sites_passed": 1}, {"top_eV": 0.83, "neighbours_at_the_top_Å": "H 2.16, O 2.29, O 2.40", "next_site_eV": 0.38, "neighbours_there_Å": "O 2.13, H 2.14, O 2.18, O 2.51", "guest_moves_Å": 5.1, "film's_largest_move_Å": 0.4, "lesser_sites_passed": 3}, {"top_eV": 0.75, "neighbours_at_the_top_Å": "O 2.25, O 2.35, O 2.36", "next_site_eV": 0.43, "neighbours_there_Å": "O 2.23, H 2.24, O 2.24, O 2.36, O 2.45", "guest_moves_Å": 2.6, "film's_largest_move_Å": 0.5}, {"top_eV": 0.76, "neighbours_at_the_top_Å": "H 2.06, H 2.07, O 2.15, O 2.55, Si 2.73", "next_site_eV": 0.0, "neighbours_there_Å": "O 2.23, O 2.31, O 2.57", "guest_moves_Å": 3.8, "film's_largest_move_Å": 0.4}], "film's_bonds_changed_at_the_end": "none", "lasting_change_in_the_film_eV": 0.0}}}, "run_times": ["further relaxations at one charge, in r²SCAN at the searches' cutoff, in our DFT code, 3 runs (129 atoms): 137 to 154 s each on one H100.", "a stretch of the search for hops, in r²SCAN at the searches' cutoff, in our DFT code, 3 runs (129 atoms): 1,024 to 1,231 s each on one H100.", "single points in r²SCAN, with the search for lower states, in our DFT code, 8 runs (128 to 129 atoms): 147 to 871 s each on 8 vCPUs (AMD EPYC 9755).", "single points in r²SCAN, then r²SCAN+rVV10, then PBEsol, with the search for lower states, in our DFT code, 9 runs (129 atoms): 187 to 394 s each on 8 vCPUs (AMD EPYC 9755).", "single points in HSE06, then DD-PBE0, with the search for lower states, in our DFT code, 9 runs (129 atoms): 30 to 56 s each on one H100.", "relaxations of the film with the guest taken out, in r²SCAN at the searches' cutoff, in our DFT code, 3 runs (128 atoms): 154 to 185 s each on 4 vCPUs (AMD EPYC 9755).", "bands that could complete a lower chain, in r²SCAN at the searches' cutoff, in our DFT code (129 atoms): 45 s on one H100."]}